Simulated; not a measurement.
{"formula": "ZrNiSn", "space_group": "F-43m", "property": "refractive index and optical absorption", "method": {"name": "r²SCAN by independent particles, moved to HSE06's gap, without excitons, local fields, phonons or spin–orbit coupling", "program": "dft", "known_error": "In our tests on 54 crystals with direct gaps over 1.2 eV, it missed the refractive index measured below the gap by 3% on average, while Abbe numbers were about a quarter too high, and absorption near the edge was often only half the measured."}, "notes": ["The onsets share the error of HSE06's gap. In our tests on eight compounds of Cr, Fe, Co or Ni without moments, HSE06's gap was always wider than the measured one, by 0.5 to 2.3 eV, about as much as it lay above plain r²SCAN's.", "The remaining notes are on the crystal's structure and ground state.", "In an intermetallic compound, boride, carbide or silicide of a transition metal, the gap in r²SCAN can be too wide as well as too narrow."], "caution": "Some of these results are doubtful; see the notes after them.", "values": {"refractive_index_at_long_wavelengths": 4.39, "electronic_permittivity": 19.3, "refractive_index_at_589_nm": 4.33, "abbe_number": null, "onset_of_direct_absorption_at_1_per_μm_eV": 1.24, "onset_above_band_gap_eV": 0.66, "onset_of_direct_absorption_at_10_per_μm_eV": 1.48, "direct_absorption_at_589_nm_per_μm": 46, "efficiency_of_an_ideal_solar_cell_0.5_μm_thick_by_direct_absorption_percent": 10.5}, "structure": {"cell": {"a": 6.114}, "sites": [["Zr", "4a", 0, 0, 0], ["Ni", "4c", 0.25, 0.25, 0.25], ["Sn", "4b", 0.5, 0.5, 0.5]], "relaxed_in": "r²SCAN", "starting_structure": "a calculated one from the Materials Project"}, "ground_state": {"method": "r²SCAN", "program": "dft", "energy_above_hull_meV_per_atom": 0, "magnetic_order": "none"}, "notes_on_the_results": {"notes": ["Every transition is moved up by 0.07 eV, which makes the least direct gap 1.23 eV, as in HSE06. The band gap in HSE06 is 0.58 eV, and without phonons nothing is absorbed between the two.", "The transition across r²SCAN's least direct gap, at X, is allowed: its Kane energy 2|p|²/m is 1.28 eV, as a mean over polarisations. That is summed over the 2 transitions within about 0.03 eV of the lowest.", "Up to 8 eV, the mean ε₂, smoothed, has peaks of 24 at 1.9 eV, 26 at 3.2 eV and 12 at 5.7 eV.", "Light of 589 nm lies above the direct gap, so the index there is the real part of a complex one, which we haven't tested and which can change fast with the wavelength. The index doesn't rise from 656 nm to 486, where it is 5.05 and 4.21, so it has no Abbe number.", "Sunlight (AM1.5G) offers 63.3 mA/cm² above the band gap of 0.58 eV, of which a film 500 nm thick on a mirror, with no reflection at its front, absorbs 38.0 by direct transitions. With only the radiative loss of a perfect absorber with that gap, a film's efficiency would be 10.5%. With so indirect a gap a real film also absorbs with a phonon's help, as silicon does, and could be far more efficient.", "Spin–orbit coupling, which is left out, narrows the least direct gap by 0.15 eV, and may move the onsets by as much.", "The remaining notes are on the crystal's structure and ground state.", "Learned potentials relaxed some other structures of this formula and put them higher, and DFT didn't calculate them, so one may still be lower."]}, "run_times": {"this_property": ["HSE06 single point with band energies (3 atoms, 7×7×7 k-mesh, bands at 2 k-points): 12 s on 16 vCPUs (AMD EPYC).", "r²SCAN single point with independent-particle optics, 2 runs (3 atoms, 8×8×8 k-mesh): 7 s (1 k-point for the optics, 16 empty bands) and 15 s (22 empty bands) on 4 vCPUs (AMD EPYC).", "Together these used 4.7 vCPU-minutes."]}}